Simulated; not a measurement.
{"molecule": "YCl3(NH3)", "what": "The cross section and rate for the ionisation of amminetrichloroyttrium by electrons, with its polarisability, in the gas", "formula": "H3Cl3NY", "ligands": {"NH3": "ammine"}, "about": "Each species is calculated as one molecule in vacuum, in its lowest form found. Molecules are chosen to fill series, and some have never been made.", "series": ["The ions of MCl3(NH3), in the gas", "The ions of YCl3L (L neutral), in the gas"], "method": {"structure": "The lowest form found of the neutral, a singlet, from starts that the learned potential OrbMol-v2 proposed. It was relaxed in ωB97X-D3(BJ), in PySCF.", "cross_section": "The binary-encounter-Bethe (BEB) model of Kim and Rudd (Phys. Rev. A 50, 3954), a formula with no fitted constant, on the binding and kinetic energies of Hartree–Fock orbitals from PySCF 2.15.1. Those are in def2-TZVP. The level with the largest share (95%) of the orbital that ωB97X-D3(BJ)'s ion lacks is moved to ωB97M-V's vertical ionisation energy, as is any that lies above that, and the others keep Hartree–Fock's energies, which are often too deep. The rates depend strongly on those levels, so they're rougher than the peak. It's the total over all the ions that a collision gives, but leaves out excitation followed by autoionisation. Orbitals of like energies are listed together. Atoms beyond Ne have that basis uncontracted, and SBKJC core potentials, after Huo and Kim (Chem. Phys. Lett. 319, 576). Ionisation from those cores is left out.", "on_G₀W₀'s_levels": "The same sum, on ωB97X-D3(BJ)'s orbitals in that basis, with their binding energies from PySCF's G₀W₀ (density-fitted, by analytic continuation), and with no level moved. Each estimates a band of the photoelectron spectrum, without spin–orbit coupling, though beyond about 20 eV a real band often breaks up into satellites. Levels that DFT puts deeper than 40 eV only keep DFT's energies, and are marked so. A level's make-up is Löwdin's, in the free atoms' orbitals.", "dipole_and_polarisability": "ωB97M-V without its VV10 term, in PySCF, with all electrons in x2c-TZVPPall and diffuse functions. The polarisability is the electronic part alone, from the dipole in small static fields."}, "checks_against_measurements": ["On 1 measured peak cross section of a transition metal's compound, BEB on Hartree–Fock's levels is off by 0.30 Å² (2.0%), but that is too few to judge. BEB on G₀W₀'s levels is off by 9.7%.", "The rates, and the cross sections away from the peak, aren't checked.", "On 23 measured first photoelectron bands of transition metals' compounds (mostly closed shells), G₀W₀ is off by a mean of 0.25 eV (2.6%) and at most 0.7 eV, which passes the limit of 5% that was set beforehand. Their deeper levels aren't checked.", "On 16 measured polarisabilities (of hydrides, halides, three metallocenes and OsO4), ωB97M-V is off by a mean of 0.31 Å³ (3.6%), which passes the limit of 6% that was set beforehand, as do its trends. It had no case like this one, so this counts as unchecked."], "vertical_ionisation_energy_eV": {"ωB97M-V": 11.01, "PBE0-D3(BJ)": 10.39, "r²SCAN-D4": 10.08, "B2GP-PLYP-D3(BJ)": 10.78, "CCSD(T)": 11.11}, "Hartree–Fock_orbitals_[binding_eV,kinetic_eV,electrons]": [[11.8, 22.7, 2, "moved to the ionisation energy"], [12.1, 22.2, 10], [12.8, 24.1, 4], [13.3, 23.2, 2], [15.7, 42.1, 2], [20.1, 36.2, 4], [28.0, 16.8, 4], [28.4, 14.7, 2], [33.9, 49.4, 2], [36.7, 35.2, 6], [61.7, 24.4, 2], [425.8, 601.8, 2]], "BEB_cross_section_Å²": {"12 eV": 0.125, "15 eV": 2.46, "20 eV": 6.38, "30 eV": 11.4, "50 eV": 15.3, "70 eV": 16.1, "100 eV": 15.5, "200 eV": 12.1, "500 eV": 7.01, "1000 eV": 4.22}, "its_peak": {"eV": 71, "Å²": 16.1}, "BEB_rate_coefficient_for_Maxwellian_electrons_m³_per_s": {"kT = 2 eV": {"value": 3.1e-16, "with_the_methods'_highest_and_lowest_ionisation_energies": [3e-16, 3.6e-16]}, "kT = 3 eV": {"value": 3e-15, "with_the_methods'_highest_and_lowest_ionisation_energies": [3e-15, 3.3e-15]}, "kT = 5 eV": {"value": 2.2e-14, "with_the_methods'_highest_and_lowest_ionisation_energies": [2.1e-14, 2.3e-14]}, "kT = 10 eV": {"value": 1.1e-13, "with_the_methods'_highest_and_lowest_ionisation_energies": [1.1e-13, 1.2e-13]}}, "on_G₀W₀'s_levels": {"G₀W₀_levels_[binding_eV,kinetic_eV,electrons,make-up]": [[11.1, 23.0, 2, "100% Cl 3p"], [11.5, 22.5, 10, "93% Cl 3p"], [12.0, 24.1, 4, "84% Cl 3p"], [12.4, 23.4, 2, "88% Cl 3p"], [14.4, 42.7, 2, "84% N 2p"], [19.2, 37.0, 4, "66% N 2p, 30% H 1s"], [23.5, 16.5, 4, "91% Cl 3s"], [23.8, 14.8, 2, "86% Cl 3s"], [30.1, 50.4, 2, "59% N 2s, 33% H 1s"], [33.3, 35.3, 6, "96% Y 4p"], [54.7, 24.5, 2, "98% Y 4s", "DFT's"], [394.5, 601.4, 2, "100% N 1s", "DFT's"]], "BEB_cross_section_Å²": {"12 eV": 0.413, "15 eV": 3.38, "20 eV": 7.67, "30 eV": 13.2, "50 eV": 17.4, "70 eV": 18.0, "100 eV": 17.2, "200 eV": 13.3, "500 eV": 7.65, "1000 eV": 4.59}, "its_peak": {"eV": 68, "Å²": 18.0}, "BEB_rate_coefficient_for_Maxwellian_electrons_m³_per_s": {"kT = 2 eV": 4.4e-16, "kT = 3 eV": 4e-15, "kT = 5 eV": 2.7e-14, "kT = 10 eV": 1.3e-13}, "agreement": "Its first level, at 11.15 eV, is 1% above ωB97M-V's vertical ionisation energy without its spin–orbit shift. Its peak is 12% above that on Hartree–Fock's levels, and its rate at kT = 3 eV is 32% above theirs."}, "in_ωB97M-V": {"dipole_moment_D": 5.01, "mean_polarisability_Å³": 13.5}, "atoms_in_ωB97X-D3(BJ)_Å": "Y 0.000 0.000 0.000; Cl -0.068 -2.453 -0.165; Cl -1.869 1.329 -0.891; Cl 1.580 1.052 1.563; N 1.423 0.289 -1.939; H 0.938 0.780 -2.686; H 2.254 0.825 -1.703; H 1.727 -0.610 -2.304", "run_times": ["ωB97X-D3(BJ) relaxations of a neutral species, with its vibrations, and its single points in four functionals and with spin–orbit coupling, and its ions at that structure, its Hartree–Fock orbitals and its dipole in small fields, in PySCF (8 atoms): 375 s on 8 vCPUs (Intel Xeon).", "ωB97X-D3(BJ) single points of a neutral and its cation, with the neutral's Hartree–Fock orbitals and G0W0 levels, in PySCF (8 atoms): 84 s on 4 vCPUs (AMD EPYC)."]}